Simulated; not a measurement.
{"formula": "C8H11N4NaO8", "space_group": "P-1", "property": "electric field gradients and quadrupole couplings", "method": {"name": "r²SCAN+rVV10", "program": "dft", "known_error": "In our tests on 74 crystals, 83 quadrupole couplings of various elements lay typically 10% from the measured ones, and within 25% four times in five, though small ones can be far off."}, "notes": ["The gradients are for atoms at rest. Vzz is the tensor's principal value of largest size. A coupling is the size of eQVzz/h, for the isotope's tabulated quadrupole moment Q (Stone, IAEA, INDC(NDS)-0833, 2021). A site's number counts its element's sites in the structure's order.", "Our tests had no ²H, and no ¹⁴N in a molecule. Where water or a CH₃, NH₃ or NH₄ group turns, a measured coupling is an average, and can be far smaller.", "The remaining notes are on the crystal's structure and ground state.", "The gap in r²SCAN+rVV10 is typically 20 to 30% too narrow, by our tests."], "caution": "Some of these results are doubtful; see the notes after them.", "structure": {"cell": {"a": 6.199, "b": 9.848, "c": 10.273, "alpha": 69.93, "beta": 80.61, "gamma": 80.77}, "sites": [["Na", "2i", 0.1722, 0.3441, 0.0928], ["C", "2i", 0.1961, 0.1296, 0.8928], ["C", "2i", 0.2325, 0.697, 0.4566], ["C", "2i", 0.2343, 0.5458, 0.5192], ["C", "2i", 0.2728, 0.7575, 0.3116], ["C", "2i", 0.2857, 0.0984, 0.665], ["C", "2i", 0.3107, 0.516, 0.2898], ["C", "2i", 0.3252, 0.9379, 0.7338], ["C", "2i", 0.3541, 0.8897, 0.8845], ["O", "2i", 0.1242, 0.1375, 0.3027], ["O", "2i", 0.1195, 0.2083, 0.9622], ["O", "2i", 0.1953, 0.5513, 0.8815], ["O", "2i", 0.2028, 0.4773, 0.6484], ["O", "2i", 0.2782, 0.8919, 0.2422], ["O", "2i", 0.3066, 0.1544, 0.5374], ["O", "2i", 0.3441, 0.4362, 0.2169], ["O", "2i", 0.441, 0.7683, 0.9461], ["N", "2i", 0.2169, 0.1815, 0.7493], ["N", "2i", 0.2696, 0.9854, 0.9546], ["N", "2i", 0.2741, 0.4628, 0.4311], ["N", "2i", 0.3101, 0.6629, 0.2347], ["H", "2i", 0.1723, 0.1412, 0.3864], ["H", "2i", 0.1842, 0.0413, 0.2954], ["H", "2i", 0.2019, 0.5289, 0.7947], ["H", "2i", 0.1948, 0.2953, 0.7054], ["H", "2i", 0.1776, 0.8921, 0.7259], ["H", "2i", 0.2022, 0.7661, 0.5212], ["H", "2i", 0.2723, 0.9509, 0.0626], ["H", "2i", 0.2792, 0.3518, 0.4731], ["H", "2i", 0.335, 0.5873, 0.8739], ["H", "2i", 0.3505, 0.7031, 0.1287], ["H", "2i", 0.4625, 0.8908, 0.6761]], "relaxed_in": "r²SCAN+rVV10", "starting_structure": "a measured one from the Crystallography Open Database"}, "values": {"sites": {"Na": {"Vzz_1e21_V_per_m2": 0.55, "asymmetry": 0.86, "Vzz_axis": "at 86° to its shortest bond (to O)", "isotope": "23Na", "quadrupole_coupling_size_MHz": 1.4, "highest_NQR_line_MHz": 0.779}, "C1": {"Vzz_1e21_V_per_m2": 2.67, "asymmetry": 0.62}, "C2": {"Vzz_1e21_V_per_m2": -0.59, "asymmetry": 0.62}, "C3": {"Vzz_1e21_V_per_m2": -3.04, "asymmetry": 0.86}, "C4": {"Vzz_1e21_V_per_m2": -3.02, "asymmetry": 0.79}, "C5": {"Vzz_1e21_V_per_m2": 3.97, "asymmetry": 0.54}, "C6": {"Vzz_1e21_V_per_m2": 2.5, "asymmetry": 0.46}, "C7": {"Vzz_1e21_V_per_m2": 1.12, "asymmetry": 0.88}, "C8": {"Vzz_1e21_V_per_m2": 4.04, "asymmetry": 0.57}, "O1": {"Vzz_1e21_V_per_m2": -13.6, "asymmetry": 0.85, "isotope": "17O", "quadrupole_coupling_size_MHz": 8.39, "highest_NQR_line_MHz": 2.27}, "O2": {"Vzz_1e21_V_per_m2": -14.7, "asymmetry": 0.31, "isotope": "17O", "quadrupole_coupling_size_MHz": 9.12, "highest_NQR_line_MHz": 2.69}, "O3": {"Vzz_1e21_V_per_m2": -13.5, "asymmetry": 0.86, "isotope": "17O", "quadrupole_coupling_size_MHz": 8.38, "highest_NQR_line_MHz": 2.27}, "O4": {"Vzz_1e21_V_per_m2": 11.9, "asymmetry": 0.93, "isotope": "17O", "quadrupole_coupling_size_MHz": 7.34, "highest_NQR_line_MHz": 1.97}, "O5": {"Vzz_1e21_V_per_m2": 12.2, "asymmetry": 0.83, "isotope": "17O", "quadrupole_coupling_size_MHz": 7.56, "highest_NQR_line_MHz": 2.06}, "O6": {"Vzz_1e21_V_per_m2": -14.5, "asymmetry": 0.26, "isotope": "17O", "quadrupole_coupling_size_MHz": 9.0, "highest_NQR_line_MHz": 2.66}, "O7": {"Vzz_1e21_V_per_m2": -13.3, "asymmetry": 0.7, "isotope": "17O", "quadrupole_coupling_size_MHz": 8.21, "highest_NQR_line_MHz": 2.28}, "O8": {"Vzz_1e21_V_per_m2": -14.7, "asymmetry": 0.22, "isotope": "17O", "quadrupole_coupling_size_MHz": 9.11, "highest_NQR_line_MHz": 2.71}, "N1": {"Vzz_1e21_V_per_m2": -5.75, "asymmetry": 0.63, "isotope": "14N", "quadrupole_coupling_size_MHz": 2.84, "highest_NQR_line_MHz": 2.58}, "N2": {"Vzz_1e21_V_per_m2": -5.95, "asymmetry": 0.52, "isotope": "14N", "quadrupole_coupling_size_MHz": 2.94, "highest_NQR_line_MHz": 2.59}, "N3": {"Vzz_1e21_V_per_m2": -6.45, "asymmetry": 0.36, "isotope": "14N", "quadrupole_coupling_size_MHz": 3.19, "highest_NQR_line_MHz": 2.68}, "N4": {"Vzz_1e21_V_per_m2": -6.43, "asymmetry": 0.37, "isotope": "14N", "quadrupole_coupling_size_MHz": 3.18, "highest_NQR_line_MHz": 2.68}, "H1": {"Vzz_1e21_V_per_m2": 4.01, "asymmetry": 0.1, "isotope": "2H", "quadrupole_coupling_size_MHz": 0.277, "highest_NQR_line_MHz": 0.215}, "H2": {"Vzz_1e21_V_per_m2": 3.27, "asymmetry": 0.13, "isotope": "2H", "quadrupole_coupling_size_MHz": 0.226, "highest_NQR_line_MHz": 0.177}, "H3": {"Vzz_1e21_V_per_m2": 3.32, "asymmetry": 0.14, "isotope": "2H", "quadrupole_coupling_size_MHz": 0.23, "highest_NQR_line_MHz": 0.18}, "H4": {"Vzz_1e21_V_per_m2": 2.15, "asymmetry": 0.26, "isotope": "2H", "quadrupole_coupling_size_MHz": 0.149, "highest_NQR_line_MHz": 0.121}, "H5": {"Vzz_1e21_V_per_m2": 2.26, "asymmetry": 0.03, "isotope": "2H", "quadrupole_coupling_size_MHz": 0.156, "highest_NQR_line_MHz": 0.118}, "H6": {"Vzz_1e21_V_per_m2": 2.97, "asymmetry": 0.11, "isotope": "2H", "quadrupole_coupling_size_MHz": 0.205, "highest_NQR_line_MHz": 0.16}, "H7": {"Vzz_1e21_V_per_m2": 2.28, "asymmetry": 0.22, "isotope": "2H", "quadrupole_coupling_size_MHz": 0.157, "highest_NQR_line_MHz": 0.127}, "H8": {"Vzz_1e21_V_per_m2": 2.86, "asymmetry": 0.21, "isotope": "2H", "quadrupole_coupling_size_MHz": 0.197, "highest_NQR_line_MHz": 0.158}, "H9": {"Vzz_1e21_V_per_m2": 4.05, "asymmetry": 0.1, "isotope": "2H", "quadrupole_coupling_size_MHz": 0.28, "highest_NQR_line_MHz": 0.217}, "H10": {"Vzz_1e21_V_per_m2": 2.86, "asymmetry": 0.21, "isotope": "2H", "quadrupole_coupling_size_MHz": 0.197, "highest_NQR_line_MHz": 0.158}, "H11": {"Vzz_1e21_V_per_m2": 2.71, "asymmetry": 0.05, "isotope": "2H", "quadrupole_coupling_size_MHz": 0.187, "highest_NQR_line_MHz": 0.143}}}, "ground_state": {"method": "r²SCAN+rVV10", "program": "dft", "energy_above_hull_meV_per_atom": 78, "magnetic_order": "none"}, "notes_on_the_results": {"notes": ["Where the asymmetry is near 1, Vzz's sign and axis say little.", "The remaining notes are on the crystal's structure and ground state.", "Its volume ends 5% smaller than in the measured structure from which it began. The calculation leaves out thermal and zero-point expansion."]}, "run_times": {"this_property": ["r²SCAN+rVV10 single point with electric field gradients (64 atoms, 72 k-points): 32 s on 16 vCPUs (AMD EPYC)."]}}